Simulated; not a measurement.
{"formula": "CaAu2(SO4)4", "space_group": "C2/m", "property": "band gap", "method": {"name": "HSE06, without phonons or spin–orbit coupling, but for the values that name the coupling", "program": "dft", "known_error": "In our one test on a compound with trivalent Cu, Ag or Au, the mixed-valent AgO, HSE06's gap was a few tenths of an eV narrower than the measured one, though it often overstates other metals' gaps between d levels."}, "notes": ["If this gap lies between the filled and the empty d levels of Au, excitations within that shell can absorb light far below it.", "HSE06's band edges were sought on its k-mesh, at points where the ground state's bands lie at or near their edges, and where its own levels pointed to a narrower gap. So a place that symmetry doesn't fix is usually taken from those bands, and is only rough.", "The change that spin–orbit coupling makes to the gap is from HSE06 made self-consistent with it.", "Coordinates of k are in the reciprocal axes of the conventional cell."], "values": {"band_gap_eV": 3.62, "gap_type": "indirect, but nearly direct", "valence_top_at": "Γ", "conduction_bottom_at": "near k = (0.03, 0.34, 0.48)", "least_direct_gap_eV": 3.65, "least_direct_gap_at": "zone-boundary point k = (0, 0, 0.5)", "band_gap_with_spin_orbit_eV": 3.7, "gap_type_with_spin_orbit": "indirect", "least_direct_gap_with_spin_orbit_eV": 3.73}, "structure": {"cell": {"a": 9.098, "b": 8.933, "c": 8.687, "beta": 110.86}, "sites": [["Ca", "2a", 0, 0, 0], ["Au", "2c", 0, 0, 0.5], ["Au", "2d", 0, 0.5, 0.5], ["S", "8j", 0.1634, 0.2493, 0.7411], ["O", "8j", 0.0168, 0.3479, 0.674], ["O", "8j", 0.1378, 0.1576, 0.8654], ["O", "8j", 0.1691, 0.1527, 0.5972], ["O", "8j", 0.1956, 0.1615, 0.2105]], "relaxed_in": "r²SCAN", "starting_structure": "a guess, made by putting other elements into another crystal's structure, and relaxing or resizing it with learned potentials"}, "ground_state": {"method": "r²SCAN", "program": "dft", "energy_above_hull_meV_per_atom": 0, "band_gap_eV": 2.32, "band_gap_with_spin_orbit_eV": 2.37, "magnetic_order": "none"}, "notes_on_the_results": {"notes": ["In hindsight, the test on AgO probably shows no error of HSE06's."]}, "run_times": {"this_property": ["HSE06 single point with band energies, 2 runs (23 atoms): 21 s (12 k-points, bands at 2 k-points) and 55 s (45 k-points, bands at 8 k-points) on 16 vCPUs (AMD EPYC).", "HSE06+SOC single point with band energies (23 atoms, 12 k-points, bands at 2 k-points): 99 s on 32 vCPUs (AMD EPYC).", "Together these used 73 vCPU-minutes."]}}